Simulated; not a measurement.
{"formula": "TaNb4Al", "space_group": "C2/m", "property": "orbital make-up of the electronic states", "method": {"name": "r²SCAN, with Löwdin's projections of the states", "program": "our DFT code", "known_error": "In our tests on 61 crystals, our DFT code and VASP agreed within 0.05 eV on a centre and 1 point on a share nine times in ten, but another choice of orbitals often changes a share by 10 to 60% of itself, and typically moves a centre by 0.1 eV, or by 0.3 for an early metal's d and 0.7 for a metal's p."}, "notes": ["Our DFT code projects the states on free atoms' orbitals, made orthogonal by Löwdin's method, and our own script averages over energy, so counts and shares are approximate.", "A shell's centre is the mean energy of the middle 80% of its filled states, over all its element's atoms, and its marks are the means around their 10% and 90% points. Its count includes its share of the bonds, so a formally empty shell has one too.", "Energies are from the Fermi level, and states are counted down to −17 eV. A shell may have gaps between its marks, so its centre is a mean and needn't be a level. Weight in a distant band can pull a mark far out, and the centre too.", "Densities of states are of both spins, and are converged to about 5%, except beside narrow peaks and in dips. Those at the Fermi level are averaged over about 0.1 eV, so beside a steep edge they take in its tail.", "The rest of the states lies in shells that aren't named, such as most elements' outer s, or in no orbital, as between the atoms. Most metals' empty p shells aren't projected on, so their neighbours' counts and shares take in part of that weight.", "These states are calculated without spin–orbit coupling, which would split Ta 5d."], "structure": {"cell": {"a": 10.276, "b": 3.485, "c": 6.164, "beta": 104.71}, "sites": [["Ta", "2a", 0, 0, 0], ["Nb", "4i", 0.3325, 0, 0.6724], ["Nb", "4i", 0.3368, 0, 0.177], ["Al", "2c", 0, 0, 0.5]], "relaxed_in": "r²SCAN", "starting_structure": "a calculated one from the Alexandria database"}, "values": {"filled_shells": {"Ta 5d": {"electrons_per_atom": 3.9, "centre_eV": -1.84, "lower_mark_eV": -3.6, "upper_mark_eV": -0.5}, "Nb 4d": {"electrons_per_atom": 4.3, "centre_eV": -1.9, "lower_mark_eV": -3.8, "upper_mark_eV": -0.5}, "Al 3p": {"electrons_per_atom": 2.3, "centre_eV": -2.65, "lower_mark_eV": -4.8, "upper_mark_eV": -0.6}}, "states_at_the_fermi_level_per_eV_per_atom": 0.74, "mean_states_per_eV_per_atom_in_ranges_from_the_fermi_level": {"−1.5 to 0 eV": 1.14, "−0.3 to 0 eV": 0.88, "0 to 0.3 eV": 0.85, "0 to 1.5 eV": 0.78}, "shares_at_the_fermi_level_percent": {"Nb 4d": 69, "Ta 5d": 13, "Al 3p": 7, "the rest": 11}, "states_at_the_fermi_level_per_eV_per_atom_of_its_element": {"Ta 5d": 0.56, "Nb 4d": 0.76, "Al 3p": 0.31}}, "ground_state": {"method": "r²SCAN", "program": "our DFT code", "energy_above_hull_meV_per_atom": 98, "magnetic_order": "none"}, "notes_on_the_results": {"notes": ["Within 1.5 eV of the Fermi level the density of states, per eV and atom and averaged over about 0.1 eV, is highest (1.44) at −1.10 eV. Within 1.5 eV of the Fermi level it is lowest (0.47) at +1.40 eV."]}, "run_times": {"this_property": ["Our DFT code, r²SCAN single point with density of states (6 atoms, 726 k-points, 4,400-point k-mesh for the density of states): 23 s on 16 vCPUs (AMD EPYC)."]}}